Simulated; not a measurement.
{"formula": "Ca6AsP2I3", "space_group": "C2/m", "property": "effective masses", "method": {"name": "r²SCAN+rVV10 without spin–orbit coupling or phonons, as the bare bands' conductivity masses, averaged over each edge's carriers at 300 K", "program": "The DFT code and BoltzTraP2 26.3.1", "known_error": "In our tests against HSE06 with spin–orbit coupling, r²SCAN's mean masses were 8% off for the electrons of 12 semiconductors and 13% off for the holes of nine, which were mostly too light."}, "notes": ["A carrier's mass is the harmonic mean over directions.", "The distance to the next band is the least at one k-point, among the states within 0.1 eV of the edge.", "Spin–orbit coupling on its heavy atoms can change the masses markedly.", "Coordinates of k are in the reciprocal axes of the conventional cell.", "The remaining notes are on the crystal's structure and ground state.", "The gap in r²SCAN+rVV10 is typically 20 to 30% too narrow, by our tests."], "values": {"electron_mass_mₑ": 0.46, "electron_masses_by_direction_mₑ": {"along a": 0.44, "along b": 0.44, "normal to the ab plane": 0.5}, "electron_density_of_states_mass_mₑ": 1.1, "effective_density_of_conduction_states_at_300_K_per_cm3": 3e+19, "conduction_bottom_at": "zone-boundary point k = (0.5, 0.5, −0.5)", "distance_to_the_next_conduction_band_eV": 0.49, "hole_mass_mₑ": 1.9, "hole_masses_by_direction_mₑ": {"along b": 1.7, "along a": 1.7, "normal to the ab plane": 2.6}, "hole_density_of_states_mass_mₑ": 2.7, "effective_density_of_valence_states_at_300_K_per_cm3": 1.1e+20, "valence_top_at": "Γ", "distance_to_the_next_valence_band_eV": 0.0}, "structure": {"cell": {"a": 7.461, "b": 12.923, "c": 7.781, "beta": 108.64}, "sites": [["Ca", "4i", 0.2743, 0, 0.8079], ["Ca", "8j", 0.2332, 0.1691, 0.1922], ["As", "2a", 0, 0, 0], ["P", "4g", 0, 0.3334, 0], ["I", "2d", 0, 0.5, 0.5], ["I", "4h", 0, 0.1664, 0.5]], "relaxed_in": "r²SCAN+rVV10", "starting_structure": "a calculated one from the Alexandria database"}, "ground_state": {"method": "r²SCAN+rVV10", "program": "dft", "energy_above_hull_meV_per_atom": 0, "magnetic_order": "none"}, "notes_on_the_results": {"notes": ["Two bands meet at the valence top, to within 5 meV."]}, "run_times": {"this_property": ["r²SCAN+rVV10 single point with band energies, 6 runs (12 atoms, 3×3×3 k-mesh): from 7 s (bands at 207 k-points) to 18 s (bands at 264 k-points) on 16 vCPUs, summing to 71 s.", "BoltzTraP2, band interpolation and Boltzmann transport (12 atoms, 6 bands, 766 irreducible k-points): 31 s on 4 vCPUs (AMD EPYC).", "Together these used 21 vCPU-minutes."]}}